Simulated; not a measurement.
{"formula": "Cr2Fe3Al3", "space_group": "Immm", "property": "orbital make-up of the electronic states", "method": {"name": "r²SCAN, with Löwdin's projections of the states", "program": "our DFT code", "known_error": "In our tests on 61 crystals, our DFT code and VASP agreed within 0.05 eV on a centre and 1 point on a share nine times in ten, but another choice of orbitals often changes a share by 10 to 60% of itself, and typically moves a centre by 0.1 eV, or by 0.3 for an early metal's d and 0.7 for a metal's p."}, "notes": ["Our DFT code projects the states on free atoms' orbitals, made orthogonal by Löwdin's method, and our own script averages over energy, so counts and shares are approximate.", "A shell's centre is the mean energy of the middle 80% of its filled states, over all its element's atoms, and its marks are the means around their 10% and 90% points. Its count includes its share of the bonds, so a formally empty shell has one too.", "Energies are from the Fermi level, and states are counted down to −12 eV, or −17 for Cr 3d and Al 3p. A shell may have gaps between its marks, so its centre is a mean and needn't be a level. Weight in a distant band can pull a mark far out, and the centre too.", "Densities of states are of both spins, and are converged to about 5%, except beside narrow peaks and in dips. Those at the Fermi level are averaged over about 0.1 eV, so beside a steep edge they take in its tail.", "The rest of the states lies in shells that aren't named, such as most elements' outer s, or in no orbital, as between the atoms. Most metals' empty p shells aren't projected on, so their neighbours' counts and shares take in part of that weight.", "The remaining notes are on the crystal's structure and ground state.", "r²SCAN puts the magnetic metals Cr, Fe and Co too low in energy beside many of their compounds, so one that has been made can seem unstable, most of all where that element is among its competing phases.", "r²SCAN can give a metal moments that are too large, or that the real one lacks, and can choose the wrong order."], "structure": {"cell": {"a": 2.882, "b": 4.065, "c": 16.775}, "sites": [["Cr", "4i", 0, 0, 0.2544], ["Fe", "2a", 0, 0, 0], ["Fe", "4j", 0.5, 0, 0.373], ["Al", "2c", 0.5, 0.5, 0], ["Al", "4j", 0.5, 0, 0.1217]], "relaxed_in": "r²SCAN", "starting_structure": "a calculated one from the Alexandria database"}, "values": {"filled_shells": {"Cr 3d": {"electrons_per_atom": 5.1, "centre_eV": -2.64, "lower_mark_eV": -4.3, "upper_mark_eV": -1.0}, "Fe 3d": {"electrons_per_atom": 7.0, "centre_eV": -2.12, "lower_mark_eV": -4.0, "upper_mark_eV": -0.5}, "Al 3p": {"electrons_per_atom": 2.4, "centre_eV": -3.97, "lower_mark_eV": -7.6, "upper_mark_eV": -1.3}}, "states_at_the_fermi_level_per_eV_per_atom": 0.54, "mean_states_per_eV_per_atom_in_ranges_from_the_fermi_level": {"−1.5 to 0 eV": 0.86, "−0.3 to 0 eV": 0.77, "0 to 0.3 eV": 0.57, "0 to 1.5 eV": 0.84}, "shares_at_the_fermi_level_percent": {"Fe 3d": 63, "Cr 3d": 21, "Al 3p": 7, "the rest": 9}, "states_at_the_fermi_level_per_eV_per_atom_of_its_element": {"Cr 3d": 0.46, "Fe 3d": 0.91, "Al 3p": 0.096}}, "ground_state": {"method": "r²SCAN", "program": "our DFT code", "energy_above_hull_meV_per_atom": 142, "magnetic_order": "antiferromagnetic"}, "notes_on_the_results": {"notes": ["Within 1.5 eV of the Fermi level the density of states, per eV and atom and averaged over about 0.1 eV, is highest (1.23) at +0.90 eV. Within 1.5 eV of the Fermi level it is lowest (0.54) at +0.05 eV."]}, "run_times": {"this_property": ["Our DFT code, r²SCAN single point with density of states (16 atoms, 324 k-points, 1,472-point k-mesh for the density of states, spin-polarised): 3.8 min on 16 vCPUs (Intel Xeon)."]}}